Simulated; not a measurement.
{"formula": "CaPd(PO4)2", "space_group": "P-3", "property": "band gap", "method": {"name": "HSE06, without phonons or spin–orbit coupling, but for the values that name the coupling", "program": "dft", "known_error": "We have no test on such crystals, and in our tests on nine compounds of Pd, Pt or Ir without moments, none an oxide, fluoride or chloride, HSE06 missed the measured gap by 0.3 eV on average, either way."}, "notes": ["If this gap lies between the filled and the empty d levels of Pd, excitations within that shell can absorb light far below it.", "HSE06's band edges were sought on its k-mesh, at points where the ground state's bands lie at or near their edges, and where its own levels pointed to a narrower gap. So a place that symmetry doesn't fix is usually taken from those bands, and is only rough.", "Coordinates of k are in the reciprocal axes of the conventional cell."], "values": {"band_gap_eV": 3.16, "gap_type": "indirect", "valence_top_at": "near k = (0.33, 0.33, 0.33)", "conduction_bottom_at": "near k = (0.18, 0.09, 0.38)", "least_direct_gap_eV": 3.29, "least_direct_gap_at": "near k = (0.27, 0.3, 0.32)", "band_gap_with_spin_orbit_eV": 3.16}, "structure": {"cell": {"a": 4.72, "c": 7.123}, "sites": [["Ca", "1a", 0, 0, 0], ["Pd", "1b", 0, 0, 0.5], ["P", "2d", "1/3", "2/3", 0.2569], ["O", "2d", "1/3", "2/3", 0.045], ["O", "6g", 0.0369, 0.3376, 0.3212]], "relaxed_in": "r²SCAN", "starting_structure": "a calculated one from the Alexandria database"}, "ground_state": {"method": "r²SCAN", "program": "dft", "energy_above_hull_meV_per_atom": 61, "band_gap_eV": 2.05, "magnetic_order": "none"}, "notes_on_the_results": {"notes": ["Spin–orbit coupling doesn't change the gap in r²SCAN on this structure, and so is taken not to change HSE06's."]}, "run_times": {"this_property": ["HSE06 single point with band energies (12 atoms, 81 k-points, bands at 7 k-points): 18 s on 16 vCPUs (AMD EPYC).", "r²SCAN+SOC single point with band energies (12 atoms, 81 k-points, with a search for the band edges over many further k-points): 9 s on 16 vCPUs (AMD EPYC).", "Together these used 7.2 vCPU-minutes.", "Of these, the runs added for a study of the band edges with spin–orbit coupling (methods run: r²SCAN+SOC) used 2.4 vCPU-minutes.", "A calculation may also rest on runs that weren't added for it."]}}